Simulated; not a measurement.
{"series": "Responses to fields and strains: ZrO2 with 2n Al on cation sites and n anion vacancies, in a cell of 32 formula units, as a (111) film at +2% strain", "what_changes": "the number n", "about": "These values are gathered from the members' own records, and the series may have further members that aren't given here. A pair of members is compared in the methods that have both. The methods disagree on it if two put it in opposite orders, each by more than any stated margin, and it's otherwise too close to tell if one is within that margin. Signs are counted likewise. A percentage is null where the mean size is within the margin. Agreement between methods doesn't show that they're right.", "quantities": [{"quantity": "the polar phase's static permittivity normal to the film", "methods_and_checks": ["DFT, for one domain at 0 K, from structures that the learned potential PET-MAD proposed. Each functional has its own relaxations. Against measurements, the static permittivity of stress-free cells in r²SCAN+rVV10 had errors of −31 to +145% (8 values) in HfO2 and its alloys and −11 to +27% (6 values) in ZrO2 and its alloys."], "agreement": {"margin": 0.3, "all methods": {"on_each_pair's_order": {"agree": 1, "disagree": 0}}, "r²SCAN against r²SCAN+rVV10": {"on_each_pair's_order": {"agree": 1, "disagree": 0}, "mean_difference": -0.3, "mean_absolute_difference_as_percent_of_the_mean_size": 4.9}, "PBEsol against r²SCAN+rVV10": {"on_each_pair's_order": {"agree": 1, "disagree": 0}, "mean_difference": 1.75, "mean_absolute_difference_as_percent_of_the_mean_size": 6.1}, "LDA against r²SCAN+rVV10": {"on_each_pair's_order": {"agree": 1, "disagree": 0}, "mean_difference": 0.15, "mean_absolute_difference_as_percent_of_the_mean_size": 2.6}}}, {"quantity": "the polar phase's e33, in C/m²", "methods_and_checks": ["DFT, for one domain at 0 K, from structures that the learned potential PET-MAD proposed. Each functional has its own relaxations. Signs are for an axis along the polarisation, as counted from the fluorite structure. This quantity wasn't checked against measurements in HfO2 or ZrO2."], "agreement": {"margin": 0.015, "all methods": {"on_each_pair's_order": {"agree": 0, "disagree": 1}}, "r²SCAN against r²SCAN+rVV10": {"on_each_pair's_order": {"agree": 1, "disagree": 0}, "mean_difference": 0.135, "mean_absolute_difference_as_percent_of_the_mean_size": 8.9}, "PBEsol against r²SCAN+rVV10": {"on_each_pair's_order": {"agree": 0, "disagree": 1}, "mean_difference": -0.215, "mean_absolute_difference_as_percent_of_the_mean_size": 20.2}, "LDA against r²SCAN+rVV10": {"on_each_pair's_order": {"agree": 1, "disagree": 0}, "mean_difference": -0.005, "mean_absolute_difference_as_percent_of_the_mean_size": 1.0}}}, {"quantity": "the polar phase's d33 with its plane clamped, in pm/V", "methods_and_checks": ["DFT, for one domain at 0 K, from structures that the learned potential PET-MAD proposed. Each functional has its own relaxations. Signs are for an axis along the polarisation, as counted from the fluorite structure. This quantity wasn't checked against measurements in HfO2 or ZrO2."], "agreement": {"margin": 0.05, "all methods": {"on_each_pair's_order": {"agree": 1, "disagree": 0}}, "r²SCAN against r²SCAN+rVV10": {"on_each_pair's_order": {"agree": 1, "disagree": 0}, "mean_difference": -0.07, "mean_absolute_difference_as_percent_of_the_mean_size": 5.1}, "PBEsol against r²SCAN+rVV10": {"on_each_pair's_order": {"agree": 1, "disagree": 0}, "mean_difference": 0.905, "mean_absolute_difference_as_percent_of_the_mean_size": 66.3}, "LDA against r²SCAN+rVV10": {"on_each_pair's_order": {"agree": 1, "disagree": 0}, "mean_difference": 0.675, "mean_absolute_difference_as_percent_of_the_mean_size": 49.5}}}, {"quantity": "the tetragonal phase's static permittivity normal to the film, with its fourfold axis at about 55° to the film's normal", "methods_and_checks": ["DFT, for one domain at 0 K, from structures that the learned potential PET-MAD proposed. Each functional has its own relaxations. Against measurements, the static permittivity of stress-free cells in r²SCAN+rVV10 had errors of −31 to +145% (8 values) in HfO2 and its alloys and −11 to +27% (6 values) in ZrO2 and its alloys."]}, {"quantity": "the monoclinic phase's static permittivity normal to the film, with its long axis (when stress-free) at about 55° to the film's normal, its twofold axis at about 55° to the film's normal and the normal within its obtuse angle", "methods_and_checks": ["DFT, for one domain at 0 K, from structures that the learned potential PET-MAD proposed. Each functional has its own relaxations. Against measurements, the static permittivity of stress-free cells in r²SCAN+rVV10 had errors of −31 to +145% (8 values) in HfO2 and its alloys and −11 to +27% (6 values) in ZrO2 and its alloys."]}]}